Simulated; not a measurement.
{"formula": "FeOsZn", "space_group": "P4/nmm", "property": "magnetic moments under pressure", "method": {"name": "r²SCAN, from cells of slightly less and more volume with the shape and atoms relaxed, at 0 K", "program": "dft", "known_error": "In our tests of r²SCAN on three strongly magnetic metals, the net moment's fall with pressure was within 12% of the measured one in two of them, but three times too small in YFe₂, and in 29 crystals whose d ln m/d ln V was 1 or more, another meta-GGA found no magnetic order in half, and typically differed by a factor of two in the rest."}, "notes": ["The values leave out spin–orbit coupling.", "The remaining notes are on the crystal's structure and ground state.", "r²SCAN puts the magnetic metals Cr, Fe and Co too low in energy beside many of their compounds, so one that has been made can seem unstable, most of all where that element is among its competing phases.", "r²SCAN can give a metal moments that are too large, or that the real one lacks, and can choose the wrong order."], "structure": {"origin_choice": 2, "cell": {"a": 2.69, "c": 11.146}, "sites": [["Fe", "2c", 0.25, 0.25, 0.2529], ["Os", "2c", 0.25, 0.25, 0.9193], ["Zn", "2c", 0.25, 0.25, 0.5858]], "relaxed_in": "r²SCAN", "starting_structure": "a calculated one from the Alexandria database"}, "values": {"log_moment_slope_with_log_volume": 0.62, "hydrostatic_bulk_modulus_GPa": 165}, "ground_state": {"method": "r²SCAN", "program": "dft", "energy_above_hull_meV_per_atom": 122, "magnetic_order": "antiferromagnetic"}, "notes_on_the_results": {"notes": ["With 2% less and more volume (steps of 0.02 in ln V), and the shape and atoms relaxed, in the same magnetic order, the pressure changes by +3.49 and −3.13 GPa, which is a bulk modulus of 165 GPa. Each 1% of volume changes a by 0.24% and c by 0.52%.", "The integral of the spin density's size, which is 1.11 μB per atom, changes by −1.26% when squeezed and by +1.20% when stretched, so d ln m/d ln V is 0.62."]}, "run_times": {"this_property": ["r²SCAN relaxation in a fixed cell, 5 runs (12 atoms, 676 k-points, spin-polarised): from 23 s (2 steps) to 90 s (4 steps) on 16 vCPUs (AMD EPYC), summing to 5.0 min."]}}